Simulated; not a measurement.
{"formula": "NaB3O5", "space_group": "Pna2_1", "property": "spin–orbit splittings at the band edges", "method": {"name": "r²SCAN with spin–orbit coupling", "program": "dft", "known_error": "In our tests on 11 semiconductors with no atom heavier than tellurium, r²SCAN's split-off energies were typically 5% under the measured ones (in Carrier and Wei, arXiv:cond-mat/0403409), while its gaps are usually too narrow, and its spin splittings have had only one test against measurement (Sakano et al., arXiv:1205.3005)."}, "notes": ["The bands, and so the gap, were made self-consistent with spin–orbit coupling, with no atom moved.", "Coordinates of k are in the reciprocal axes of the conventional cell.", "The remaining notes are on the crystal's structure and ground state.", "The gap in r²SCAN is typically 20 to 30% too narrow, by our tests."], "values": {"r²SCAN_gap_without_the_coupling_eV": 6.82, "r²SCAN_gap_with_the_coupling_eV": 6.82, "valence_top_at": "near k = (0, 0.42, 0)", "conduction_bottom_at": "Γ", "valence_spin_splitting_meV": 2, "conduction_spin_splitting_meV": 0, "conduction_spin_splitting_coefficient_α_eV_Å": "under 0.05"}, "structure": {"cell": {"a": 9.095, "b": 7.864, "c": 4.892}, "sites": [["Na", "4a", 0.0865, 0.0702, 0], ["B", "4a", 0.0006, 0.3538, 0.3346], ["B", "4a", 0.163, 0.7494, 0.1845], ["B", "4a", 0.1898, 0.4536, 0.0079], ["O", "4a", 0.0481, 0.7793, 1.001], ["O", "4a", 0.0818, 0.5045, 0.8052], ["O", "4a", 0.126, 0.3246, 0.1906], ["O", "4a", 0.181, 0.8815, 0.3655], ["O", "4a", 0.2385, 0.601, 0.1776]], "relaxed_in": "r²SCAN", "starting_structure": "a calculated one from the Open Quantum Materials Database"}, "ground_state": {"method": "r²SCAN", "program": "dft", "energy_above_hull_meV_per_atom": 5, "magnetic_order": "none"}, "notes_on_the_results": {"notes": ["Without the coupling, neither edge is a threefold level that lies clear of the other bands, so no split-off energy is given.", "Spins at the valence edge: the band's two branches lie 1.6 meV apart. The edge lies 0.067 Å⁻¹ from the zone-boundary point k = (0, 0.5, 0), where time reversal makes them meet, and under 1 meV higher than the band there. At that point the level is fourfold, or nearly, so no one linear coefficient describes it.", "Spins at the conduction edge: the band's two branches lie within 1 meV of each other. Near Γ they have no splitting that is linear in k, or one with a coefficient under 0.05 eV Å."]}, "run_times": {"this_property": ["r²SCAN+SOC single point with band energies (36 atoms, 45 k-points, with a search for the band edges over many further k-points): 58 s on 16 vCPUs (AMD EPYC)."]}}